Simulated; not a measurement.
{"formula": "Pd12PtCu3", "space_group": "P4/mmm", "property": "orbital make-up of the electronic states", "method": {"name": "r²SCAN, with Löwdin's projections of the states", "program": "our DFT code", "known_error": "In our tests on 61 crystals, our DFT code and VASP agreed within 0.05 eV on a centre and 1 point on a share nine times in ten, but another choice of orbitals often changes a share by 10 to 60% of itself, and typically moves a centre by 0.1 eV, or by 0.3 for an early metal's d and 0.7 for a metal's p."}, "notes": ["Our DFT code projects the states on free atoms' orbitals, made orthogonal by Löwdin's method, and our own script averages over energy, so counts and shares are approximate.", "A shell's centre is the mean energy of the middle 80% of its filled states, over all its element's atoms, and its marks are the means around their 10% and 90% points. Its count includes its share of the bonds, so a formally empty shell has one too.", "Energies are from the Fermi level, and states are counted down to −12 eV. A shell may have gaps between its marks, so its centre is a mean and needn't be a level. Weight in a distant band can pull a mark far out, and the centre too.", "Densities of states are of both spins, and are converged to about 5%, except beside narrow peaks and in dips. Those at the Fermi level are averaged over about 0.1 eV, so beside a steep edge they take in its tail.", "The rest of the states lies in shells that aren't named, such as most elements' outer s, or in no orbital, as between the atoms. Most metals' empty p shells aren't projected on, so their neighbours' counts and shares take in part of that weight.", "These states are calculated without spin–orbit coupling, which would split Pt 5d.", "The remaining notes are on the crystal's structure and ground state.", "The magnetic orders were compared without spin–orbit coupling, which is strong on Pt, and can change which is lowest."], "caution": "The crystal's structure or ground state is in some doubt; see the notes after the results.", "structure": {"cell": {"a": 3.862, "c": 15.409}, "sites": [["Pd", "1a", 0, 0, 0], ["Pd", "1b", 0, 0, 0.5], ["Pd", "2g", 0, 0, 0.2536], ["Pd", "4i", 0, 0.5, 0.1297], ["Pd", "4i", 0, 0.5, 0.3767], ["Pt", "1c", 0.5, 0.5, 0], ["Cu", "1d", 0.5, 0.5, 0.5], ["Cu", "2h", 0.5, 0.5, 0.2533]], "relaxed_in": "r²SCAN", "starting_structure": "a calculated one from the Alexandria database"}, "values": {"filled_shells": {"Pd 4d": {"electrons_per_atom": 9.3, "centre_eV": -2.66, "lower_mark_eV": -4.8, "upper_mark_eV": -0.6}, "Pt 5d": {"electrons_per_atom": 9.0, "centre_eV": -2.96, "lower_mark_eV": -5.1, "upper_mark_eV": -0.4}, "Cu 3d": {"electrons_per_atom": 9.8, "centre_eV": -2.01, "lower_mark_eV": -3.6, "upper_mark_eV": -0.7}}, "states_at_the_fermi_level_per_eV_per_atom": 1.15, "mean_states_per_eV_per_atom_in_ranges_from_the_fermi_level": {"−1.5 to 0 eV": 1.82, "−0.3 to 0 eV": 1.32, "0 to 0.3 eV": 0.92, "0 to 1.5 eV": 0.41}, "shares_at_the_fermi_level_percent": {"Pd 4d": 81, "Pt 5d": 9, "Cu 3d": 3, "the rest": 7}, "states_at_the_fermi_level_per_eV_per_atom_of_its_element": {"Pd 4d": 1.24, "Pt 5d": 1.69, "Cu 3d": 0.2}}, "ground_state": {"method": "r²SCAN", "program": "our DFT code", "energy_above_hull_meV_per_atom": 10, "magnetic_order": "ferromagnetic", "kind_of_order_is_decided_in_this_method": false}, "notes_on_the_results": {"notes": ["Within 1.5 eV of the Fermi level the density of states, per eV and atom and averaged over about 0.1 eV, is highest (2.41) at −0.70 eV. Within 1.5 eV of the Fermi level it is lowest (0.19) at +0.90 eV.", "The remaining notes are on the crystal's structure and ground state.", "The magnetic order is undecided, since the lowest states are too close to rank with confidence. DFT often gives a metal weak moments that the real one lacks, so this one's may not be real.", "Spin–orbit coupling takes the ground state's largest spin moment from 0.35 to 0.20 μB."]}, "run_times": {"this_property": ["Our DFT code, r²SCAN single point with density of states (16 atoms, 243 k-points, 1,445-point k-mesh for the density of states, spin-polarised): 59 s on 16 vCPUs (AMD EPYC)."]}}